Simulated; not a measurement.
{"material": "amorphous SiO₂/largely crystalline HfO₂ with an oxide layer of 50% Dy and 50% Mg", "family": "dipole layers between amorphous silica and largely crystalline hafnia", "design": {"dopant": "Mg", "codopant": "Dy", "share": 50}, "added_cations_1e14_per_cm2": {"Dy": 3.63, "Mg": 3.63}, "method": "Learned potentials made this structure. NEP89 quenched the two films, and PET-MAD relaxed them, and then, with every mass set to 25 u, melted the middle of the stack at 5000 K, held it at 3200 K for 4.5 ps, cooled it to 1400 K in 9 ps and then to 100 K, and relaxed it. r²SCAN in our DFT code at 500 eV (PAW, Γ point, dipole correction) then relaxed it for up to 12 steps, towards 0.12 eV/Å. Atoms tagged 0 stayed where the potentials put them, and those tagged 2 moved as one body. The undoped stacks' and crystalline oxides' values were calculated beforehand in our DFT code, with the same PAW files. A threshold shift is the vacuum step of a blank, which is the same stack with a layer of HfO₂, less this stack's. The learned potential is poor for open 4f shells, so it melted Y in place of Dy, and only the DFT relaxation tells the two apart. There Dy is trivalent, with its 4f electrons held in the core, so their levels are left out of the gap.", "check_against_measurements": "This method missed its check: for six elements, differences between mean shifts were 0.32 V off, where 0.25 was allowed and predicting no change gives 0.44. That supports a large change's direction, and not its size. The other quantities are unchecked. Measured with Dy alone, in other stacks: about −0.25 V from a 1 nm cap, of which an unknown share reached the interface (Van Elshocht et al., Journal of Vacuum Science and Technology B 27, 209, 2009).", "limits": "There is no silicon channel, gate metal or fixed charge, and the layer was put at the interface by hand. The potentials have no explicit long-range electrostatics. PET-MAD's energies favour large dipoles more than r²SCAN's do, so it probably exaggerates differences between layers. The slab's free faces can set its gap. The melt's height is fixed by an assumed volume for each oxide, which the added thickness mostly repeats.", "note": "This is one small glass. Its step scatters from glass to glass by 0.6 to 1.2 V, depending on the layer, so only the mean of many is a prediction. A state's shares are as our DFT code divides it among the atoms, and another division would give other shares.", "caution": "Some of these results are doubtful; see the notes after them.", "zero_of_the_shifts": "The blank only adds HfO₂ to HfO₂, which should shift nothing, yet its vacuum step lies 0.26 ± 0.05 V from that of the stack with no layer, for an unknown cause. So the zero of these shifts is unsure by about that much, and those from the blank were mostly more negative than the measured ones.", "threshold_shift_of_all_cells_V": {"mean": -0.388, "standard_error": 0.078, "cells": 128, "mean_from_the_stack_with_no_layer": -0.124}, "r2SCAN": {"vacuum_step_hafnia_less_silica_eV": -1.831, "slab_gap_eV": 3.612, "highest_filled_state_shares": {"O": 0.94, "Si": 0.04, "Hf": 0.0, "Dy": 0.0, "Mg": 0.01}, "lowest_empty_state_shares": {"O": 0.4, "Si": 0.0, "Hf": 0.6, "Dy": 0.0, "Mg": 0.0}, "threshold_shift_V": -0.555, "largest_force_left_eV_per_angstrom": 0.237, "dopants": {"Dy": {"effective_coordination_number": 6.1, "oxygen_bond_angstrom": 2.343, "share_of_its_oxygens_on_Si": 0.48, "share_of_its_oxygens_on_Hf": 0.62}, "Mg": {"effective_coordination_number": 3.82, "oxygen_bond_angstrom": 2.069, "share_of_its_oxygens_on_Si": 0.69, "share_of_its_oxygens_on_Hf": 0.31}}, "Si_O_Si_bridges": 41, "oxygens_on_one_Si": 14, "O_O_bonds": 0}, "structure_from_the_learned_potentials": {"cell_angstrom": [10.5, 10.5, 29.0], "elements": "O Si Si Si O O O Si O O O Si Si O Si O Si Si Si O Si O O Si O O O Si Si O O O O O Si O O Si O O Si O O O O Si O O Si O O O O Si O Si O O O Si Si O O Si O O O O O O O O Hf O O Hf O O O O Hf O O Hf Hf O Hf O O O Hf O Hf O O O O O Hf O Hf O O O Hf O O Hf O O Hf Hf O O Hf O O O O Hf Hf O O O O Hf O Hf O O Hf O O O Hf O O O Hf O Hf O O Hf Dy Mg Dy O Mg O O Dy O O Mg O Dy O O Mg O O", "tags": "111000111110010001101110010110011100010110000011001010110000011100100001212122111212211222111112212121112212111121222211221111222212112222221121111111111111111111", "positions_angstrom": [[5.42, 6.409, 14.748], [3.54, 5.158, 11.178], [6.408, 7.399, 9.48], [1.159, 3.825, 6.276], [6.919, 7.622, 6.292], [6.469, 1.469, 6.513], [10.066, 4.12, 10.201], [8.89, 3.51, 11.188], [0.06, 0.494, 13.468], [7.723, 0.276, 11.596], [7.814, 7.336, 15.558], [8.874, 3.632, 6.602], [10.361, 4.846, 8.777], [3.896, 10.089, 11.558], [3.841, 4.795, 6.08], [1.033, 4.197, 7.863], [7.846, 0.888, 7.191], [7.256, 1.09, 10.254], [4.708, 9.948, 10.185], [4.77, 3.497, 5.681], [8.249, 6.312, 11.824], [10.423, 0.966, 10.742], [2.723, 7.913, 12.62], [8.081, 8.376, 7.176], [1.217, 0.791, 8.513], [8.112, 4.685, 11.947], [1.856, 8.238, 7.694], [2.569, 9.483, 12.283], [0.678, 10.373, 9.804], [8.982, 2.022, 6.895], [10.392, 9.069, 9.146], [4.85, 5.497, 12.109], [5.463, 8.478, 10.3], [7.325, 6.827, 13.094], [2.26, 1.358, 7.41], [3.602, 4.779, 7.679], [3.718, 9.927, 8.903], [7.068, 0.353, 13.112], [2.317, 4.683, 5.488], [7.751, 2.624, 10.442], [2.368, 3.402, 13.344], [7.567, 8.204, 8.735], [1.594, 2.268, 6.261], [10.159, 4.002, 5.65], [4.715, 6.122, 5.758], [6.066, 3.047, 6.564], [2.409, 4.64, 12.276], [5.66, 0.754, 10.122], [0.318, 7.854, 8.169], [0.245, 6.421, 8.943], [1.511, 9.587, 11.014], [8.157, 9.908, 6.634], [1.716, 2.189, 12.412], [4.162, 3.597, 8.622], [9.577, 2.68, 12.41], [7.049, 6.248, 14.683], [7.372, 3.883, 6.04], [3.384, 2.216, 8.222], [7.768, 0.681, 8.776], [3.17, 9.232, 7.527], [5.41, 7.195, 6.768], [4.024, 3.929, 10.178], [7.208, 6.559, 10.567], [0.234, 1.533, 12.267], [5.585, 6.609, 8.283], [2.811, 0.039, 6.634], [2.534, 10.234, 13.733], [9.612, 7.793, 7.048], [8.996, 4.578, 7.924], [4.389, 8.449, 6.836], [5.712, 3.369, 8.136], [2.772, 6.31, 10.418], [4.084, 0.012, 23.084], [9.597, 6.915, 17.831], [5.556, 0.013, 21.699], [0.425, 8.596, 17.96], [2.791, 8.769, 23.456], [8.076, 7.011, 21.504], [3.908, 3.019, 13.894], [6.927, 8.735, 19.871], [0.436, 1.926, 17.937], [8.079, 3.512, 21.506], [9.463, 8.89, 19.358], [4.084, 3.512, 23.086], [6.668, 5.265, 21.99], [7.651, 9.816, 17.42], [0.272, 5.3, 18.273], [5.551, 7.013, 21.696], [10.485, 1.762, 23.507], [10.484, 8.763, 23.509], [5.618, 1.992, 18.039], [9.68, 3.657, 17.816], [8.36, 3.449, 19.389], [6.939, 1.746, 19.728], [1.608, 1.959, 19.76], [2.83, 0.013, 21.498], [5.232, 8.761, 23.512], [5.148, 0.068, 18.28], [9.336, 3.512, 23.087], [1.638, 6.908, 17.809], [1.417, 5.266, 21.985], [9.373, 1.536, 19.162], [6.044, 1.696, 16.11], [10.14, 1.53, 16.106], [1.421, 1.764, 21.983], [0.3, 7.015, 21.694], [4.15, 8.269, 18.618], [6.671, 1.762, 21.992], [4.166, 2.008, 19.487], [9.375, 5.281, 19.729], [5.753, 8.861, 17.416], [8.187, 7.065, 19.343], [5.556, 3.513, 21.7], [6.887, 5.212, 19.848], [1.42, 8.765, 21.982], [0.305, 0.014, 21.693], [10.482, 5.264, 23.509], [5.229, 5.264, 23.512], [4.159, 5.374, 19.394], [2.978, 3.56, 19.335], [9.334, 7.013, 23.086], [8.082, 0.006, 21.506], [1.601, 5.238, 19.848], [1.255, 10.5, 17.904], [1.703, 3.644, 17.706], [8.077, 10.379, 19.325], [2.828, 3.515, 21.502], [9.338, 0.01, 23.086], [8.042, 5.265, 23.46], [8.045, 1.765, 23.461], [1.008, 0.282, 15.211], [2.788, 5.268, 23.456], [6.614, 6.928, 17.923], [7.004, 3.602, 17.878], [6.669, 8.763, 21.99], [2.824, 7.022, 21.5], [0.303, 3.515, 21.694], [2.792, 1.765, 23.455], [4.081, 7.014, 23.085], [5.232, 1.762, 23.512], [2.897, 7.029, 19.407], [2.657, 1.262, 15.957], [8.042, 8.762, 23.462], [5.739, 5.176, 18.193], [3.113, 0.004, 19.254], [1.228, 6.845, 11.496], [4.515, 0.66, 14.685], [4.905, 9.279, 15.78], [8.519, 9.13, 15.614], [8.06, 0.16, 14.398], [6.534, 1.917, 13.414], [7.929, 2.332, 15.178], [7.23, 4.586, 14.722], [1.697, 8.673, 19.808], [5.627, 4.009, 13.38], [0.031, 9.158, 16.022], [4.994, 7.595, 13.009], [9.754, 6.8, 11.75], [4.374, 3.658, 17.494], [2.864, 3.251, 16.017], [1.557, 3.722, 14.674], [5.842, 9.806, 13.263]]}, "structure_after_r2SCAN": {"cell_angstrom": [10.5, 10.5, 29.0], "elements": "O Si Si Si O O O Si O O O Si Si O Si O Si Si Si O Si O O Si O O O Si Si O O O O O Si O O Si O O Si O O O O Si O O Si O O O O Si O Si O O O Si Si O O Si O O O O O O O O Hf O O Hf O O O O Hf O O Hf Hf O Hf O O O Hf O Hf O O O O O Hf O Hf O O O Hf O O Hf O O Hf Hf O O Hf O O O O Hf Hf O O O O Hf O Hf O O Hf O O O Hf O O O Hf O Hf O O Hf Dy Mg Dy O Mg O O Dy O O Mg O Dy O O Mg O O", "tags": "111000111110010001101110010110011100010110000011001010110000011100100001212122111212211222111112212121112212111121222211221111222212112222221121111111111111111111", "positions_angstrom": [[5.603, 6.096, 15.233], [3.522, 5.261, 11.134], [6.369, 7.442, 9.46], [1.159, 3.825, 6.276], [6.919, 7.622, 6.292], [6.469, 1.469, 6.513], [10.033, 4.123, 10.2], [8.814, 3.507, 11.119], [0.031, 0.539, 13.311], [7.762, 0.077, 11.404], [8.217, 6.83, 15.286], [8.874, 3.632, 6.602], [10.361, 4.846, 8.777], [3.838, 10.152, 11.55], [3.841, 4.795, 6.08], [1.033, 4.197, 7.863], [7.846, 0.888, 7.191], [7.22, 1.051, 10.216], [4.679, 9.964, 10.19], [4.77, 3.497, 5.681], [8.094, 6.286, 11.809], [10.232, 0.944, 10.601], [2.675, 7.926, 12.638], [8.081, 8.376, 7.176], [1.217, 0.791, 8.513], [7.95, 4.649, 11.825], [1.856, 8.238, 7.694], [2.511, 9.481, 12.22], [0.629, 10.387, 9.762], [8.982, 2.022, 6.895], [10.392, 9.069, 9.146], [4.715, 5.514, 12.231], [5.444, 8.528, 10.24], [7.055, 6.678, 13.077], [2.26, 1.358, 7.41], [3.602, 4.779, 7.679], [3.718, 9.927, 8.903], [7.05, 0.091, 12.874], [2.317, 4.683, 5.488], [7.676, 2.59, 10.429], [2.309, 3.286, 12.94], [7.567, 8.204, 8.735], [1.594, 2.268, 6.261], [10.159, 4.002, 5.65], [4.715, 6.122, 5.758], [6.066, 3.047, 6.564], [2.258, 4.683, 12.073], [5.616, 0.786, 10.138], [0.318, 7.854, 8.169], [0.245, 6.421, 8.943], [1.452, 9.662, 10.996], [8.157, 9.908, 6.634], [1.627, 2.163, 11.95], [4.162, 3.597, 8.622], [9.485, 2.673, 12.351], [7.149, 5.905, 14.582], [7.372, 3.883, 6.04], [3.384, 2.216, 8.222], [7.768, 0.681, 8.776], [3.17, 9.232, 7.527], [5.41, 7.195, 6.768], [4.07, 4.007, 10.177], [7.118, 6.568, 10.547], [0.138, 1.526, 12.081], [5.585, 6.609, 8.283], [2.811, 0.039, 6.634], [2.455, 10.281, 13.64], [9.612, 7.793, 7.048], [8.996, 4.578, 7.924], [4.389, 8.449, 6.836], [5.712, 3.369, 8.136], [2.775, 6.427, 10.383], [3.81, 0.31, 22.561], [9.397, 7.272, 17.497], [5.283, 0.311, 21.176], [0.208, 8.882, 17.646], [2.518, 9.068, 22.934], [7.803, 7.31, 20.982], [3.866, 2.866, 13.354], [6.628, 9.04, 19.377], [0.15, 2.232, 17.579], [7.806, 3.81, 20.983], [9.221, 9.25, 19.004], [3.81, 3.811, 22.564], [6.395, 5.564, 21.468], [7.53, 9.866, 16.954], [0.025, 5.599, 17.795], [5.278, 7.312, 21.174], [10.211, 2.06, 22.984], [10.211, 9.062, 22.987], [5.393, 2.286, 17.508], [9.429, 3.947, 17.348], [8.032, 3.814, 18.874], [6.662, 2.086, 19.212], [1.372, 2.242, 19.283], [2.557, 0.312, 20.976], [4.958, 9.06, 22.989], [5.02, 0.347, 17.856], [9.062, 3.81, 22.564], [1.418, 7.187, 17.35], [1.144, 5.565, 21.462], [9.071, 1.833, 18.711], [5.998, 1.695, 15.702], [10.012, 1.706, 15.736], [1.148, 2.063, 21.461], [0.026, 7.314, 21.171], [3.886, 8.634, 18.177], [6.398, 2.061, 21.469], [3.92, 2.306, 18.957], [9.153, 5.556, 19.264], [5.557, 9.106, 17.075], [7.914, 7.337, 18.893], [5.282, 3.812, 21.177], [6.639, 5.503, 19.256], [1.147, 9.063, 21.46], [0.032, 0.312, 21.171], [10.209, 5.562, 22.987], [4.956, 5.562, 22.99], [3.931, 5.689, 18.629], [2.772, 3.875, 18.824], [9.06, 7.312, 22.564], [7.808, 0.305, 20.984], [1.378, 5.52, 19.35], [1.027, 10.803, 17.416], [1.472, 3.903, 17.236], [7.814, 10.656, 18.827], [2.555, 3.813, 20.98], [9.065, 0.309, 22.563], [7.769, 5.564, 22.938], [7.771, 2.063, 22.939], [0.986, 0.398, 15.064], [2.515, 5.567, 22.933], [6.432, 7.288, 17.49], [6.747, 3.907, 17.293], [6.396, 9.061, 21.467], [2.551, 7.321, 20.978], [0.03, 3.814, 21.172], [2.519, 2.064, 22.933], [3.807, 7.313, 22.562], [4.959, 2.061, 22.99], [2.696, 7.295, 18.898], [2.791, 1.313, 15.757], [7.769, 9.061, 22.94], [5.509, 5.492, 17.329], [2.914, 0.311, 18.727], [1.176, 6.692, 11.567], [4.466, 0.735, 14.256], [4.77, 9.054, 15.306], [8.531, 8.827, 15.282], [8.03, -0.078, 14.143], [6.45, 1.648, 13.071], [7.974, 2.162, 14.766], [7.206, 4.282, 14.328], [1.481, 8.976, 19.324], [5.669, 3.759, 12.875], [-0.039, 9.246, 15.666], [4.862, 7.608, 13.425], [9.612, 6.747, 11.837], [4.156, 3.873, 16.902], [2.699, 3.28, 15.687], [1.468, 3.472, 14.273], [5.837, 9.548, 13.014]]}, "notes_on_the_results": {"known_limit": "Where our DFT code holds a lanthanide's 4f shell in the core, it uses pslibrary's PAW files with an added f projector. That projector was set by agreement with VASP, so a repeat in VASP isn't wholly independent. "}, "run_times": ["melt and quench of 2 cells with the learned potential PET-MAD, 64 runs (162 atoms): 2,444 to 7,464 s each on 4 vCPUs (AMD EPYC, Intel Xeon).", "r²SCAN relaxation in our DFT code, 128 runs (162 atoms): 111 to 1,557 s each on 16 vCPUs (AMD EPYC, Intel Xeon).", "HSE06 single point in our DFT code, 4 runs (162 atoms): 434 to 1,188 s each on 16 vCPUs (AMD EPYC, Intel Xeon)."]}